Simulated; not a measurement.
{"formula": "Ag2GaAlSe4", "space_group": "I-4", "property": "Seebeck coefficient against doping and temperature", "of": {"carriers": "electrons"}, "method": {"name": "Boltzmann equation at a constant relaxation time, on r²SCAN's bands with spin–orbit coupling and without rVV10", "program": "The DFT code and BoltzTraP2 26.3.1"}, "notes": ["BoltzTraP2 interpolated the bands from 328 k-points that symmetry leaves distinct, and misses further points near the edges by about 2 meV.", "Each mass is that of one parabolic band with as many electrons and the same conductivity or Seebeck coefficient.", "The values without an axis are for grains of all orientations side by side.", "While one sign of carrier conducts, the coefficient depends on how the relaxation time changes with energy, and not on its length. The second set of values has scattering in proportion to the density of states, which in doped crystals missed measurements by more, nearly always falling short, and sometimes had the wrong sign.", "The highest power factor is sought among the dopings of 10¹⁷ to 10²¹ per cm³ that give the coefficient the carriers' own sign, and leave the Fermi level within 0.5 eV of the gap.", "Doping only moves the Fermi level in the static crystal's bands, which is crude at 10²¹ per cm³. Phonon drag and polarons are left out, and whether the crystal can be so doped or so heated isn't calculated.", "The remaining notes are on the crystal's structure and ground state.", "r²SCAN+rVV10 puts Cu's and Ag's filled d levels too high, so such a compound's gap is typically 0.6 to 1.1 eV too narrow, and can close."], "caution": "Some of these results are doubtful; see the notes after them.", "values": {"net_doping_per_cm3": [1e+18, 1e+19, 1e+20, 1e+21], "seebeck_coefficient_microvolt_per_K": {"300 K": [-245, -89, -24, null], "600 K": [-335, -156, -49, null], "900 K": [-392, -205, -73, null]}, "seebeck_coefficient_with_scattering_by_density_of_states_microvolt_per_K": {"300 K": [-194, -53, -5, null], "600 K": [-278, -105, -12, null], "900 K": [-330, -145, -21, null]}, "seebeck_coefficient_by_axis_microvolt_per_K": {"a": {"300 K": [-245, -89, -24, null], "600 K": [-336, -156, -49, null], "900 K": [-393, -205, -74, null]}, "c": {"300 K": [-244, -88, -24, null], "600 K": [-334, -155, -48, null], "900 K": [-391, -204, -72, null]}}, "conductivity_over_relaxation_time_1e18_per_ohm_m_s": {"300 K": [0.19, 1.7, 12, null], "600 K": [0.17, 1.6, 12, null], "900 K": [0.16, 1.5, 11, null]}, "conductivity_over_relaxation_time_by_axis_1e18_per_ohm_m_s": {"a": {"300 K": [0.18, 1.7, 12, null], "600 K": [0.17, 1.6, 12, null], "900 K": [0.16, 1.5, 11, null]}, "c": {"300 K": [0.2, 1.8, 12, null], "600 K": [0.18, 1.7, 12, null], "900 K": [0.16, 1.6, 12, null]}}, "undoped_seebeck_coefficient_microvolt_per_K": {"900 K": -576}, "undoped_seebeck_coefficient_with_scattering_by_density_of_states_microvolt_per_K": {"900 K": -704}, "undoped_seebeck_coefficient_by_axis_microvolt_per_K": {"a": {"900 K": -570}, "c": {"900 K": -586}}, "undoped_conductivity_over_relaxation_time_1e18_per_ohm_m_s": {"900 K": 0.0021}, "undoped_conductivity_over_relaxation_time_by_axis_1e18_per_ohm_m_s": {"a": {"900 K": 0.0021}, "c": {"900 K": 0.0022}}, "undoped_carriers_of_each_sign_per_cm3": {"900 K": 1.2e+16}, "fermi_level_above_the_conduction_band_bottom_eV": {"300 K": [0.0, 0.11, 0.43, null], "600 K": [-0.07, 0.09, 0.42, null], "900 K": [-0.16, 0.05, 0.41, null]}, "conductivity_mass_in_electron_masses": {"300 K": [0.15, 0.16, 0.23, null], "600 K": [0.16, 0.17, 0.24, null], "900 K": [0.18, 0.18, 0.25, null]}, "seebeck_mass_in_electron_masses": {"300 K": [0.14, 0.15, 0.17, null], "600 K": [0.15, 0.15, 0.18, null], "900 K": [0.15, 0.15, 0.18, null]}, "highest_power_factor_over_relaxation_time_1e10_W_per_m_K2_s": {"300 K": 1.5, "600 K": 4.0, "900 K": 7.2}, "doping_at_that_power_factor_per_cm3": {"300 K": 4e+18, "600 K": 1e+19, "900 K": 3e+19}, "seebeck_coefficient_at_that_power_factor_microvolt_per_K": {"300 K": -135, "600 K": -136, "900 K": -136}, "gap_of_these_bands_eV": 1.3}, "structure": {"cell": {"a": 5.985, "c": 10.886}, "sites": [["Ag", "2a", 0, 0, 0], ["Ag", "2c", 0, 0.5, 0.25], ["Ga", "2b", 0, 0, 0.5], ["Al", "2d", 0, 0.5, 0.75], ["Se", "8g", 0.2163, 0.2509, 0.6259]], "relaxed_in": "r²SCAN+rVV10", "starting_structure": "a calculated one from the Open Quantum Materials Database"}, "ground_state": {"method": "r²SCAN+rVV10", "program": "dft", "energy_above_hull_meV_per_atom": 1, "magnetic_order": "none"}, "notes_on_the_results": {"notes": ["The bands have a gap of 1.30 eV, against a gap of 1.34 eV without spin–orbit coupling.", "Within 0.3 eV of their bottom, the conduction bands have minima at Γ (one valley).", "The undoped values hang on the gap, and the coefficient above all on the assumption that electrons and holes have the same relaxation time. At 900 K they hold only for a perfect crystal, since a real one's defects can outnumber so few carriers. At 300 and 600 K the gap is too wide for the sums to give them.", "A null Seebeck coefficient at one doping is where the Fermi level would lie over 0.5 eV beyond the gap, which wasn't calculated."], "on_the_method": {"known_error": "In our only tests with gaps over 1 eV in r²SCAN, on three oxides and TiCoSb, whose gaps reach 2.2 eV, it fell short of all 14 measured coefficients, typically by a third."}}, "run_times": {"this_property": ["r²SCAN single point, 2 runs (8 atoms): 8 s (4×4×4 k-mesh) and 15 s (200 k-points) on 4 vCPUs (AMD EPYC).", "r²SCAN single point with band energies, 2 runs (8 atoms, 4×4×4 k-mesh): 9 s (bands at 3 k-points) and 21 s (bands at 62 k-points) on 4 vCPUs (AMD EPYC).", "r²SCAN+SOC single point with band energies, 4 runs (8 atoms, 4×4×4 k-mesh): from 16 s (bands at 21 k-points) to 50 s (bands at 162 k-points) on 16 vCPUs (AMD EPYC), summing to 2.0 min.", "BoltzTraP2, band interpolation and Boltzmann transport (8 atoms, 10 bands, 328 irreducible k-points): 11 s on 4 vCPUs (AMD EPYC).", "BoltzTraP2, band interpolation and search for valleys (8 atoms, 10 bands, 328 irreducible k-points): 10 s on 4 vCPUs (AMD EPYC).", "Together these used 37 vCPU-minutes."]}}